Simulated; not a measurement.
{"formula": "CaTe3O8", "space_group": "C2/c", "property": "large polarons", "method": {"name": "r²SCAN, by Fröhlich's model and Feynman's solution of it, from the band masses, the Born charges and the vibrations at Γ", "program": "dft", "known_error": "In our tests on six simple semiconductors and halides, the electrons' coupling lay within 20% of the value that follows from measurements in five (listed by Devreese, arXiv:cond-mat/0004497) and was half of it in CuCl (whose measured phonon we took from memory), and holes, edges of d or f bands and compounds of Pb, Bi or Po weren't tested."}, "notes": ["Spin–orbit coupling is left out. Where an edge is made of the levels of Te, other than s levels, it can change that carrier's mass severalfold, and the other values change with the mass.", "Masses are in electron masses, at the polar phonons' energy from each band edge, and α is the Fröhlich coupling. The model leaves out short-range forces, which can trap a carrier whatever its α.", "Here k is in the reciprocal vectors of the cell that is given.", "The remaining notes are on the crystal's structure and ground state.", "The gap in r²SCAN is typically 20 to 30% too narrow, by our tests."], "structure": {"cell": {"a": 12.58, "b": 5.693, "c": 10.031, "beta": 115.74}, "sites": [["Ca", "4e", 0, 0.4382, 0.25], ["Te", "4a", 0, 0, 0], ["Te", "8f", 0.2161, 0.0881, 0.858], ["O", "8f", 0.0804, 0.2181, 0.6619], ["O", "8f", 0.0989, 0.2415, 0.118], ["O", "8f", 0.1047, 0.0917, 0.4078], ["O", "8f", 0.1842, 0.3954, 0.9104]], "relaxed_in": "r²SCAN", "starting_structure": "a measured one from the Crystallography Open Database"}, "values": {"electron_frohlich_coupling": 1.82, "electron_polaron_binding_meV": 116, "electron_polaron_mass_m_e": 0.79, "hole_frohlich_coupling": null, "hole_polaron_binding_meV": null, "hole_polaron_mass_m_e": null, "mean_longitudinal_polar_phonon_meV": 63}, "ground_state": {"method": "r²SCAN", "program": "dft", "energy_above_hull_meV_per_atom": 0, "magnetic_order": "none"}, "notes_on_the_results": {"notes": ["ε∞ is 4.49 and ε₀ is 19.5, and 1/ε∞ − 1/ε₀, as a mean over directions, is 0.169. The longitudinal polar modes that screen most lie between 34 and 94 meV.", "Electrons, at the zone-boundary point k = (1, 0, 0): the conductivity mass is 0.55, and α uses ⟨√m⟩² = 0.50. Summed over the polar modes, α is 1.82, and with a mean phonon of 62 meV the length √(ħ/2mω) is 11.0 Å. The polaron is bound by 116 meV, and its mass is 0.79. Another valley at the zone-boundary point k = (0.5, 0.5, −0.5), 0.12 eV further from the gap, is left out.", "Holes, at a point near k = (0.82, 0.26, −0.66): the conductivity mass is 1.3, and α uses ⟨√m⟩² = 1.9. Summed over the polar modes, α is 3.53, and with a mean phonon of 62 meV the length √(ħ/2mω) is 5.7 Å. The polaron is bound by 231 meV, and its mass is 4.5. With the band's anisotropy, the coupling adds to the polaron's mass, to first order, as α = 5.55 would in a round band. By direction and band, the masses run from about 0.43 to 16 or more, so one mass stands for them only roughly. The polaron's mass is unsure, since at so strong a coupling it rises steeply with any error in α, and the carrier may trap itself. None of these numbers for the holes counts as a value, since in r²SCAN another valley at a point near k = (0.97, 0, −0.32), or a flat stretch of the band, lies within 0.05 eV of their edge, and the model leaves that out.", "Each band within 0.12 eV of an edge is calculated out to 0.4 Å⁻¹ from it, and interpolated smoothly between the calculated directions. The conductivity mass is from the carriers' mean squared speed in those bands, by Boltzmann's weights. Their kT is set to two fifths of the phonons' energy, so that a parabolic band's current would be carried at that energy.", "For the coupling and the range of masses, a band is taken as a parabola in each direction, which understates α and the polaron's mass where it flattens further out. Where it doesn't reach the phonons' energy, the parabola is fitted where it comes nearest to that, and is rough. In the coupling, a split-off band counts by its Boltzmann factor at 300 K, or is left out if it's over 0.04 eV away and flat in some direction. A polaron's mass is the conductivity mass times the factor that Feynman's whole solution gives for the ellipsoid that best fits its band.", "The remaining notes are on the crystal's structure and ground state.", "An estimate puts this formula's other structure higher. It rests on a stored DFT result in the DFT code's r²SCAN+rVV10, shifted by a fit to the scale of the DFT code's r²SCAN. Only the shift depends on a structure that a learned potential relaxed."]}, "run_times": {"this_property": ["r²SCAN DFPT Γ-point phonons, permittivity and Born charges with their ground state (24 atoms, 30 k-points, further k-points of its own for the field's response): 2.4 min on 4 vCPUs (Intel Xeon 6975P-C).", "r²SCAN single point with band energies, 4 runs (24 atoms, 30 k-points): from 8 s (bands at 26 k-points) to 39 s (bands at 393 k-points) on 16 vCPUs (AMD EPYC), summing to 75 s.", "r²SCAN single point with band energies, 4 runs (24 atoms, 30 k-points): from 12 s (bands at 1 k-point) to 15 s (bands at 7 k-points) on 4 vCPUs (AMD EPYC), summing to 56 s.", "Together these used 33 vCPU-minutes."]}}